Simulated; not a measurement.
{"material": "amorphous SiO₂/largely crystalline HfO₂ with an oxide layer of Ga", "family": "dipole layers between amorphous silica and largely crystalline hafnia", "design": {"dopant": "Ga", "codopant": null, "share": 50}, "added_cations_1e14_per_cm2": {"Ga": 7.26}, "method": "Learned potentials made this structure. NEP89 quenched the two films, and PET-MAD relaxed them, and then, with every mass set to 25 u, melted the middle of the stack at 5000 K, held it at 3200 K for 4.5 ps, cooled it to 1400 K in 9 ps and then to 100 K, and relaxed it. r²SCAN at 500 eV (PAW, Γ point, dipole correction) then relaxed it for up to 12 steps, towards 0.12 eV/Å. Atoms tagged 0 stayed where the potentials put them, and those tagged 2 moved as one body. The undoped stacks' and crystalline oxides' values were calculated beforehand in the DFT code, with the same PAW files. A threshold shift is the vacuum step of a blank, which is the same stack with a layer of HfO₂, less this stack's.", "check_against_measurements": "This method missed its check: for six elements, differences between mean shifts were 0.32 V off, where 0.25 was allowed and predicting no change gives 0.44. That supports a large change's direction, and not its size. The other quantities are unchecked. No measured shift was compared for Ga.", "limits": "There is no silicon channel, gate metal or fixed charge, and the layer was put at the interface by hand. The potentials have no explicit long-range electrostatics. PET-MAD's energies favour large dipoles more than r²SCAN's do, so it probably exaggerates differences between layers. The slab's free faces can set its gap. The melt's height is fixed by an assumed volume for each oxide, which the added thickness mostly repeats.", "note": "This is one small glass. Its step scatters from glass to glass by 0.6 to 1.2 V, depending on the layer, so only the mean of many is a prediction. A state's shares are as the DFT code divides it among the atoms, and another division would give other shares.", "zero_of_the_shifts": "The blank only adds HfO₂ to HfO₂, which should shift nothing, yet its vacuum step lies 0.26 ± 0.05 V from that of the stack with no layer, for an unknown cause. So the zero of these shifts is unsure by about that much, and those from the blank were mostly more negative than the measured ones.", "threshold_shift_of_all_cells_V": {"mean": 0.137, "standard_error": 0.067, "cells": 128, "mean_from_the_stack_with_no_layer": 0.402}, "r2SCAN": {"vacuum_step_hafnia_less_silica_eV": -1.864, "slab_gap_eV": 3.503, "highest_filled_state_shares": {"O": 0.94, "Si": 0.0, "Hf": 0.02, "Ga": 0.04}, "lowest_empty_state_shares": {"O": 0.53, "Si": 0.0, "Hf": 0.21, "Ga": 0.27}, "threshold_shift_V": 0.481, "largest_force_left_eV_per_angstrom": 0.816, "dopants": {"Ga": {"effective_coordination_number": 4.04, "oxygen_bond_angstrom": 1.879, "share_of_its_oxygens_on_Si": 0.23, "share_of_its_oxygens_on_Hf": 0.83}}, "Si_O_Si_bridges": 43, "oxygens_on_one_Si": 10, "O_O_bonds": 0}, "structure_from_the_learned_potentials": {"cell_angstrom": [10.5, 10.5, 29.0], "elements": "O O O O O O O O Si O Si O O O Si O Si O O Si O Si O O Si Si Si O O O Si O O O Si O Si O O O Si O O O O O O O O Si Si Si Si O Si O O O O Si O O Si O Si O Si O O O Si Si Hf O O Hf Hf O O O O Hf O O O O O Hf O Hf O O O O Hf O O Hf O Hf O Hf O O O O O O Hf O O O O Hf Hf Hf O Hf O O Hf O O O Hf O Hf O O O Hf Hf O O Hf O Hf O O O Hf O Hf O O Ga O Ga Ga Ga Ga O Ga O Ga O O O O O Ga O O O", "tags": "00101010110110110010100000011110010101010110100010100010111100111010101121212222121221211112112121121212221122221211212211212212212211211112121111111111111111111111", "positions_angstrom": [[5.346, 7.885, 5.729], [6.791, 5.822, 6.13], [8.435, 1.769, 10.491], [0.037, 2.566, 6.945], [5.833, 5.919, 11.901], [3.437, 4.273, 8.364], [10.23, 3.23, 11.775], [1.665, 0.792, 5.977], [5.079, 9.831, 13.32], [8.392, 9.657, 10.285], [1.586, 2.216, 6.739], [7.328, 4.736, 10.209], [1.496, 10.062, 13.356], [2.336, 8.826, 7.476], [7.645, 0.533, 9.786], [1.75, 3.59, 10.142], [7.77, 0.373, 6.578], [4.191, 5.452, 6.106], [7.746, 4.444, 12.852], [1.474, 7.513, 7.952], [5.784, 3.094, 11.693], [8.383, 5.905, 6.399], [7.542, 0.557, 8.174], [5.347, 9.317, 7.926], [9.937, 8.491, 6.189], [5.214, 8.133, 9.04], [2.143, 9.734, 6.115], [0.886, 5.419, 12.011], [7.281, 6.69, 17.56], [3.998, 8.494, 9.967], [0.912, 9.982, 11.886], [5.153, 6.782, 8.125], [8.458, 3.424, 8.265], [3.952, 2.166, 10.156], [2.932, 2.97, 9.179], [1.728, 0.732, 16.256], [5.375, 6.476, 6.528], [8.046, 7.442, 11.863], [8.534, 5.994, 8.025], [5.716, 8.584, 12.501], [9.028, 3.075, 6.767], [8.212, 0.778, 16.774], [9.977, 4.949, 9.827], [8.937, 9.77, 6.279], [1.918, 9.771, 10.659], [9.098, 7.178, 5.653], [3.725, 9.862, 5.674], [1.899, 6.135, 7.172], [6.136, 0.716, 10.342], [8.52, 4.809, 9.135], [6.425, 7.405, 11.626], [2.922, 4.879, 6.933], [5.168, 9.394, 6.297], [10.449, 7.977, 7.644], [9.429, 1.866, 11.766], [0.84, 8.941, 5.41], [6.395, 7.851, 10.068], [10.489, 0.697, 11.514], [8.724, 1.785, 13.223], [3.905, 8.009, 15.407], [6.382, 10.398, 5.864], [2.355, 1.893, 8.126], [2.55, 8.274, 10.544], [4.654, 0.629, 12.39], [6.662, 4.495, 11.683], [8.192, 1.866, 6.07], [5.127, 1.679, 11.171], [2.261, 3.598, 6.142], [1.693, 7.33, 9.532], [8.988, 4.465, 5.915], [0.518, 4.333, 10.905], [8.744, 8.889, 11.68], [3.917, 2.479, 23.164], [1.695, 4.167, 15.427], [2.628, 4.232, 23.534], [8.158, 0.147, 14.664], [1.251, 4.23, 22.064], [0.129, 9.481, 21.768], [7.909, 5.974, 21.574], [7.903, 9.476, 21.573], [6.666, 1.254, 19.821], [3.913, 9.479, 23.165], [0.919, 7.425, 14.404], [5.382, 5.98, 21.767], [5.068, 7.729, 23.586], [4.778, 6.233, 18.123], [2.655, 9.479, 21.582], [0.031, 4.9, 18.215], [1.586, 0.551, 19.838], [2.152, 2.503, 19.413], [6.639, 4.171, 19.973], [7.873, 7.728, 23.526], [5.998, 10.4, 14.547], [8.638, 3.933, 18.47], [1.25, 7.732, 22.066], [6.464, 7.464, 19.976], [2.622, 0.729, 23.536], [10.233, 0.87, 17.192], [5.754, 10.301, 17.589], [3.919, 5.979, 23.162], [0.983, 2.706, 17.708], [6.502, 4.23, 22.059], [3.762, 1.631, 18.678], [10.314, 7.732, 23.59], [5.069, 4.229, 23.587], [2.625, 7.732, 23.538], [3.75, 6.364, 15.216], [6.984, 2.166, 15.056], [9.162, 9.479, 23.157], [2.659, 5.983, 21.581], [0.131, 2.481, 21.768], [5.378, 9.481, 21.769], [0.027, 9.364, 17.214], [9.164, 2.48, 23.158], [1.683, 6.07, 15.784], [5.549, 1.297, 16.142], [5.065, 0.73, 23.589], [1.176, 9.574, 15.231], [7.872, 0.732, 23.522], [10.312, 0.73, 23.586], [3.142, 6.262, 19.354], [5.342, 7.951, 16.174], [7.875, 4.232, 23.535], [6.436, 4.759, 15.72], [6.495, 0.731, 22.057], [7.906, 2.488, 21.574], [9.015, 7.897, 17.08], [0.134, 5.982, 21.773], [10.316, 4.228, 23.588], [9.234, 1.169, 19.042], [1.248, 0.73, 22.064], [9.163, 5.978, 23.16], [9.525, 6.364, 19.095], [6.196, 2.708, 17.595], [6.498, 7.731, 22.056], [3.929, 8.42, 19.086], [5.808, 8.288, 18.204], [1.007, 4.212, 19.907], [1.651, 7.694, 19.932], [2.657, 2.477, 21.582], [7.632, 5.929, 19.414], [5.379, 2.481, 21.769], [5.202, 2.77, 19.318], [3.673, 4.096, 19.549], [10.294, 6.247, 16.624], [0.992, 7.056, 12.626], [2.579, 7.644, 12.0], [2.461, 9.365, 19.691], [5.372, 5.966, 16.376], [7.517, 0.231, 18.426], [7.541, 3.653, 16.666], [10.397, 8.586, 11.829], [8.241, 2.54, 19.721], [9.108, 3.597, 15.74], [8.214, 3.323, 14.148], [8.316, 9.812, 12.888], [7.857, 8.959, 18.421], [2.542, 8.316, 16.243], [1.984, 5.715, 17.831], [3.877, 9.106, 14.207], [2.194, 2.542, 16.068], [10.09, 0.402, 15.152], [8.393, 8.758, 15.494], [3.934, 2.21, 15.753]]}, "structure_after_r2SCAN": {"cell_angstrom": [10.5, 10.5, 29.0], "elements": "O O O O O O O O Si O Si O O O Si O Si O O Si O Si O O Si Si Si O O O Si O O O Si O Si O O O Si O O O O O O O O Si Si Si Si O Si O O O O Si O O Si O Si O Si O O O Si Si Hf O O Hf Hf O O O O Hf O O O O O Hf O Hf O O O O Hf O O Hf O Hf O Hf O O O O O O Hf O O O O Hf Hf Hf O Hf O O Hf O O O Hf O Hf O O O Hf Hf O O Hf O Hf O O O Hf O Hf O O Ga O Ga Ga Ga Ga O Ga O Ga O O O O O Ga O O O", "tags": "00101010110110110010100000011110010101010110100010100010111100111010101121212222121221211112112121121212221122221211212211212212212211211112121111111111111111111111", "positions_angstrom": [[5.346, 7.885, 5.729], [6.791, 5.822, 6.13], [8.535, 1.79, 10.402], [0.037, 2.566, 6.945], [5.828, 5.993, 11.911], [3.437, 4.273, 8.364], [10.237, 3.229, 11.863], [1.665, 0.792, 5.977], [5.102, 9.984, 13.257], [8.448, 9.663, 10.229], [1.586, 2.216, 6.739], [7.307, 4.795, 10.183], [1.446, 10.104, 13.428], [2.336, 8.826, 7.476], [7.697, 0.553, 9.768], [1.746, 3.544, 10.171], [7.77, 0.373, 6.578], [4.191, 5.452, 6.106], [7.85, 4.598, 12.802], [1.474, 7.513, 7.952], [5.85, 3.167, 11.716], [8.383, 5.905, 6.399], [7.542, 0.557, 8.174], [5.347, 9.317, 7.926], [9.937, 8.491, 6.189], [5.214, 8.133, 9.04], [2.143, 9.734, 6.115], [0.926, 5.439, 11.976], [7.182, 7.195, 17.649], [3.993, 8.506, 9.96], [0.914, 9.998, 11.938], [5.153, 6.782, 8.125], [8.458, 3.424, 8.265], [4.042, 2.244, 10.104], [2.932, 2.97, 9.179], [1.427, 1.299, 16.122], [5.375, 6.476, 6.528], [8.06, 7.444, 11.814], [8.534, 5.994, 8.025], [5.781, 8.704, 12.508], [9.028, 3.075, 6.767], [7.86, 1.002, 16.502], [9.97, 4.898, 9.847], [8.937, 9.77, 6.279], [1.941, 9.806, 10.722], [9.098, 7.178, 5.653], [3.725, 9.862, 5.674], [1.899, 6.135, 7.172], [6.217, 0.773, 10.383], [8.52, 4.809, 9.135], [6.433, 7.474, 11.631], [2.922, 4.879, 6.933], [5.168, 9.394, 6.297], [10.449, 7.977, 7.644], [9.392, 1.885, 11.769], [0.84, 8.941, 5.41], [6.398, 7.904, 10.071], [10.452, 0.698, 11.616], [8.459, 1.797, 13.11], [3.866, 8.378, 15.458], [6.382, 10.398, 5.864], [2.355, 1.893, 8.126], [2.552, 8.296, 10.559], [4.639, 0.742, 12.325], [6.697, 4.589, 11.683], [8.192, 1.866, 6.07], [5.193, 1.775, 11.141], [2.261, 3.598, 6.142], [1.686, 7.365, 9.54], [8.988, 4.465, 5.915], [0.519, 4.306, 10.932], [8.802, 8.86, 11.596], [3.87, 2.916, 23.215], [1.704, 4.556, 15.433], [2.581, 4.669, 23.585], [8.08, -0.048, 14.591], [1.204, 4.668, 22.115], [0.082, 9.919, 21.818], [7.862, 6.412, 21.624], [7.856, 9.913, 21.624], [6.6, 1.679, 19.876], [3.866, 9.916, 23.215], [0.895, 7.527, 14.398], [5.335, 6.417, 21.817], [5.02, 8.166, 23.636], [4.768, 6.67, 18.232], [2.608, 9.917, 21.632], [0.001, 5.412, 18.36], [1.494, 0.996, 19.936], [2.052, 2.92, 19.452], [6.625, 4.555, 20.003], [7.826, 8.165, 23.576], [6.006, 10.665, 14.469], [8.57, 4.51, 18.412], [1.203, 8.169, 22.117], [6.412, 7.927, 20.05], [2.575, 1.167, 23.586], [9.899, 1.672, 16.781], [5.643, 10.752, 17.689], [3.872, 6.416, 23.213], [0.92, 3.221, 17.739], [6.455, 4.668, 22.11], [3.658, 2.011, 18.786], [10.267, 8.169, 23.64], [5.022, 4.667, 23.637], [2.578, 8.169, 23.588], [3.747, 6.743, 15.362], [6.616, 2.842, 14.982], [9.115, 9.916, 23.208], [2.612, 6.42, 21.631], [0.084, 2.919, 21.819], [5.331, 9.919, 21.82], [-0.144, 9.904, 17.141], [9.117, 2.918, 23.208], [1.7, 6.423, 15.839], [5.592, 1.624, 16.065], [5.018, 1.168, 23.639], [1.043, 9.972, 15.353], [7.825, 1.169, 23.572], [10.265, 1.168, 23.636], [3.117, 6.69, 19.424], [5.286, 8.429, 16.274], [7.828, 4.67, 23.585], [6.666, 5.381, 15.777], [6.448, 1.168, 22.107], [7.859, 2.926, 21.624], [9.078, 8.312, 17.303], [0.087, 6.42, 21.824], [10.269, 4.666, 23.638], [8.979, 1.829, 18.691], [1.202, 1.168, 22.115], [9.116, 6.416, 23.21], [9.419, 6.921, 19.144], [6.19, 3.087, 17.623], [6.451, 8.168, 22.106], [3.849, 8.867, 19.159], [5.734, 8.787, 18.312], [0.966, 4.667, 19.997], [1.576, 8.124, 19.979], [2.61, 2.914, 21.633], [7.542, 6.384, 19.467], [5.332, 2.919, 21.819], [5.117, 3.149, 19.313], [3.626, 4.515, 19.574], [10.286, 6.628, 16.731], [1.03, 7.056, 12.657], [2.604, 7.662, 12.013], [2.365, 9.808, 19.746], [5.548, 6.497, 16.534], [7.424, 0.706, 18.366], [7.494, 4.034, 16.621], [10.438, 8.581, 11.803], [8.036, 3.069, 19.691], [9.079, 3.325, 15.783], [8.076, 3.325, 14.052], [8.36, 9.76, 12.816], [7.804, 9.448, 18.472], [2.499, 8.794, 16.237], [1.957, 6.153, 17.927], [3.913, 9.312, 14.144], [2.2, 2.981, 16.116], [9.901, 0.69, 14.963], [8.446, 8.77, 15.524], [3.883, 2.451, 15.893]]}, "run_times": ["melt and quench of 2 cells with the learned potential PET-MAD, 64 runs (164 atoms): 2,658 to 6,344 s each on 4 vCPUs (AMD EPYC, Intel Xeon).", "r²SCAN relaxation, 128 runs (164 atoms): 89 to 1,094 s each on 16 vCPUs (AMD EPYC, Intel Xeon).", "HSE06 single point, 4 runs (164 atoms): 358 to 728 s each on 16 vCPUs (AMD EPYC, Intel Xeon)."]}